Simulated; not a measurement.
{"formula": "LaScZn", "space_group": "P4/nmm", "property": "magnetic ground state among collinear orders", "method": {"name": "r²SCAN", "program": "dft", "known_error": "On metals with no moment on V to Ni or in an f shell in our tests, it told rightly whether a magnet has a net moment or is an antiferromagnet in 4 of 7, gave moments to 7 of 18 that have no magnetic order, and made weak magnets' moments several times too large. Its competing phases and elements may have used any of our builds. Put on one zero, their energies agreed within 0.13 meV per atom in nine of ten, but about one magnetic run in fifty ended in another state."}, "structure": {"origin_choice": 2, "cell": {"a": 4.704, "c": 7.107}, "sites": [["La", "2c", 0.25, 0.25, 0.3754], ["Sc", "2a", 0.75, 0.25, 0], ["Zn", "2c", 0.25, 0.25, 0.7903]], "relaxed_in": "r²SCAN", "starting_structure": "a calculated one from the Alexandria database"}, "values": {"magnetic_order": "none", "kind_of_order_is_decided_in_this_method": true, "net_moment_μB_per_formula_unit": 0.0}, "ground_state": {"method": "r²SCAN", "program": "dft", "energy_above_hull_meV_per_atom": 29}, "notes_on_the_results": {"notes": ["Weak moments appear on a coarse mesh of k-points, but the finest leaves only a net 0.12 μB in its cell of 6 atoms, which counts as a trace."]}}